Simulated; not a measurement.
{"formula": "Ca3Fe2Hf2SiO12", "space_group": "I4_1/acd", "property": "magnetic ground state among collinear orders", "method": {"name": "r²SCAN+U (U = 2.5 eV on Fe)", "program": "dft", "known_error": "On oxides and halides with a U in our tests, it told rightly whether a magnet has a net moment or is an antiferromagnet in 158 of 184, missed measured ordered moments by 0.3 μB on average, and gave an order to 10 of 11 that really have none. Its competing phases and elements may have used any of our builds. Put on one zero, their energies agreed within 0.13 meV per atom in nine of ten, but about one magnetic run in fifty ended in another state."}, "notes": ["The moments are spins alone, and a site's is that within a sphere whose radius is about 0.4 of its atom's shortest bond.", "A label such as O1 counts that element's sites, in the structure's order.", "The values with spin–orbit coupling rest on a further run, with no atom moved and the spins started along c. All the others leave it out.", "In our tests on oxides, the gap in r²SCAN with a U missed measured ones by 0.5 eV on average, and was about as often too wide as too narrow."], "caution": "Some of these results are doubtful; see the notes after them.", "structure": {"origin_choice": 2, "cell": {"a": 12.67, "c": 12.439}, "sites": [["Ca", "8b", 0, 0.25, 0.125], ["Ca", "16e", 0.1244, 0, 0.25], ["Fe", "16e", 0.3742, 0, 0.25], ["Hf", "16c", 0, 0, 0], ["Si", "8a", 0, 0.25, 0.375], ["O", "32g", 0.0279, 0.0584, 0.6523], ["O", "32g", 0.0423, 0.1563, 0.9553], ["O", "32g", 0.1514, 0.0256, 0.4479]], "relaxed_in": "r²SCAN+U (U = 2.5 eV on Fe)", "starting_structure": "a calculated one from the Materials Project"}, "values": {"magnetic_order": "antiferromagnetic", "kind_of_order_is_decided_in_this_method": true, "net_moment_μB_per_formula_unit": 0.0, "site_moments_μB": {"Fe": [3.78, -3.78], "O1": [0.14, -0.14], "O3": [0.14, -0.14]}, "with_spin_orbit": {"sizes_of_spin_moments_μB": {"Fe": 3.78}}, "without_it_on_the_same_k_points": {"sizes_of_spin_moments_μB": {"Fe": 3.78}}, "list_of_orders": [{"order": "the ground state's order (spins opposed in none of the Fe–Fe pairs at 3.82 Å, all at 5.90 Å and all at 6.34 Å)", "energy_meV_per_magnetic_atom": -14.3}, {"order": "spins opposed in 1/4 of the Fe–Fe pairs at 3.82 Å, 3/4 at 5.90 Å and 3/4 at 6.34 Å", "energy_meV_per_magnetic_atom": -11.3}, {"order": "spins opposed in half of the Fe–Fe pairs at 3.82 Å, half at 5.90 Å and half at 6.34 Å", "energy_meV_per_magnetic_atom": -11.1}, {"order": "spins opposed in half of the Fe–Fe pairs at 3.82 Å, half at 5.90 Å and none at 6.34 Å", "energy_meV_per_magnetic_atom": -11.1}, {"order": "spins opposed in all of the Fe–Fe pairs at 3.82 Å, all at 5.90 Å and none at 6.34 Å", "energy_meV_per_magnetic_atom": -10.4}, {"order": "parallel spins", "energy_meV_per_magnetic_atom": 0}]}, "ground_state": {"method": "r²SCAN+U", "program": "dft", "energy_above_hull_meV_per_atom": 0}, "notes_on_the_results": {"notes": ["By their coarse meshes of k-points, the list's energies can be several meV off.", "Spins are parallel out to 3.82 Å, and opposed in all of the Fe–Fe pairs at 5.90 Å and in all at 6.34 Å. The spins form (110) layers 2.3 Å apart, two up and two down.", "This is the lowest state found from 27 collinear starts. The list's distances and energies, per Fe, are from rougher runs with fewer k-points, on the structure relaxed from parallel spins. With the full k-points, and relaxed only where that promised a gain, this state lies 14.3 meV per Fe below parallel spins. Relaxing this order promised next to no gain, so its structure is the one to which the parallel start relaxed. The list leaves out further states, from −10.4 up."]}}